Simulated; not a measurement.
{"formula": "Y2NCl3", "space_group": "C2/m", "property": "large polarons", "method": {"name": "r²SCAN, by Fröhlich's model and Feynman's solution of it, from the band masses, the Born charges and the vibrations at Γ", "program": "dft", "known_error": "In our tests on six simple semiconductors and halides, the electrons' coupling lay within 20% of the value that follows from measurements in five (listed by Devreese, arXiv:cond-mat/0004497) and was half of it in CuCl (whose measured phonon we took from memory), and holes, edges of d or f bands and compounds of Pb, Bi or Po weren't tested."}, "notes": ["Masses are in electron masses, at the polar phonons' energy from each band edge, and α is the Fröhlich coupling. The model leaves out short-range forces, which can trap a carrier whatever its α.", "Here k is in the reciprocal vectors of the cell that is given.", "The remaining notes are on the crystal's structure and ground state.", "The gap of a halide in r²SCAN is typically 25 to 35% too narrow, by our tests."], "caution": "The crystal's structure or ground state is in some doubt; see the notes after the results.", "values": {"electron_frohlich_coupling": 3.39, "electron_polaron_binding_meV": 154, "electron_polaron_mass_m_e": 3.6, "hole_frohlich_coupling": null, "hole_polaron_binding_meV": null, "hole_polaron_mass_m_e": null, "mean_longitudinal_polar_phonon_meV": 43}, "structure": {"cell": {"a": 15.833, "b": 3.828, "c": 10.555, "beta": 120.33}, "sites": [["Y", "4i", 0.0872, 0, 0.454], ["Y", "4i", 0.3634, 0, 0.2075], ["N", "4i", 0.0761, 0, 0.6567], ["Cl", "4i", 0.1637, 0, 0.0131], ["Cl", "4i", 0.2743, 0, 0.3852], ["Cl", "4i", 0.4497, 0, 0.7532]], "relaxed_in": "r²SCAN", "starting_structure": "a measured one from the Crystallography Open Database"}, "ground_state": {"method": "r²SCAN", "program": "dft", "energy_above_hull_meV_per_atom": 0, "magnetic_order": "none"}, "notes_on_the_results": {"notes": ["ε∞ is 3.70 and ε₀ is 8.23, and 1/ε∞ − 1/ε₀, as a mean over directions, is 0.146. The longitudinal polar modes that screen most lie between 20 and 74 meV. One mean stands for them only roughly.", "Electrons, at the zone-boundary point k = (1, 0, 0): the conductivity mass is 1.5, and α uses ⟨√m⟩² = 1.6. Summed over the polar modes, α is 3.39, and with a mean phonon of 43 meV the length √(ħ/2mω) is 7.3 Å. The polaron is bound by 154 meV, and its mass is 3.6. With the band's anisotropy, the coupling is taken to add to the polaron's mass as α = 3.85 would in a round band. By direction and band, the masses run from about 0.92 to 4.2 or more, so one mass stands for them only roughly.", "Holes, at the zone-boundary point k = (0.5, 0.5, 0): their bands are flat in some direction, so they have no mass, and the model doesn't apply.", "The remaining notes are on the crystal's structure and ground state.", "Its volume ends 5% larger than in the measured structure from which it began, which is beyond the usual error."]}, "run_times": {"this_property": ["r²SCAN DFPT Γ-point phonons, permittivity and Born charges with their ground state (12 atoms, 60 k-points, further k-points of its own for the field's response): 58 s on 4 vCPUs (Intel Xeon 6975P-C).", "r²SCAN single point with band energies, 2 runs (12 atoms, 36 k-points): 8 s (bands at 105 k-points) and 9 s (bands at 189 k-points) on 16 vCPUs (AMD EPYC).", "Together these used 8.4 vCPU-minutes."]}}